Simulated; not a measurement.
{"formula": "Cu5Zn4", "space_group": "I4/mmm", "property": "Bader charges", "method": {"name": "r²SCAN, with Bader's analysis of the density", "program": "our DFT code", "known_error": "In our tests on over 100 crystals, our DFT code's and VASP's mean charges of an element differed by 0.01 e in the median, and by about 0.3 e at most, in perchlorates, where our DFT code's match a calculation with all the electrons."}, "notes": ["Sites are numbered by element in the order of the structure's list, and are given only where an element's atoms differ by 0.05 e or more.", "A Bader charge is not an oxidation state: in a salt it's usually smaller, and in an alloy it also counts how the atoms share the space.", "Our own script averages the atoms' charges, and gives any maximum of the density on a bond between two like atoms of a non-metal or metalloid to those atoms.", "Electrons between the atoms, as in an electride, count as an atom's unless the density has a maximum there."], "structure": {"cell": {"a": 7.834, "c": 3.619}, "sites": [["Cu", "2a", 0, 0, 0], ["Cu", "8i", 0.3355, 0, 0], ["Zn", "8h", 0.3334, 0.3334, 0]], "relaxed_in": "r²SCAN", "starting_structure": "a calculated one from the Alexandria database"}, "values": {"mean_charges_e": {"Cu": -0.12, "Zn": 0.15}, "charges_of_unlike_sites_e": {"Cu1": -0.16, "Cu2": -0.11}, "mean_basin_volumes_Å3": {"Cu": 12.4, "Zn": 12.2}}, "ground_state": {"method": "r²SCAN", "program": "our DFT code", "energy_above_hull_meV_per_atom": 19, "magnetic_order": "none"}, "run_times": {"this_property": ["Our DFT code, r²SCAN single point with Bader charges (9 atoms, 1,029 k-points): 43 s on 4 vCPUs (Intel Xeon)."]}}